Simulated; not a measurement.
{"formula": "Nb2GaN", "space_group": "P6_3/mmc", "property": "electric field gradients and quadrupole couplings", "method": {"name": "r²SCAN", "program": "dft", "known_error": "In our tests on 74 crystals, 83 quadrupole couplings of various elements lay typically 10% from the measured ones, and within 25% four times in five, though small ones can be far off."}, "notes": ["The gradients are for atoms at rest. Vzz is the tensor's principal value of largest size. A coupling is the size of eQVzz/h, for the isotope's tabulated quadrupole moment Q (Stone, IAEA, INDC(NDS)-0833, 2021)."], "caution": "Some of these results are doubtful; see the notes after them.", "structure": {"cell": {"a": 2.984, "c": 14.337}, "sites": [["Nb", "4f", "1/3", "2/3", 0.5953], ["Ga", "2c", "1/3", "2/3", 0.25], ["N", "2a", 0, 0, 0]], "relaxed_in": "r²SCAN", "starting_structure": "a calculated one from the Open Quantum Materials Database"}, "values": {"sites": {"Nb": {"Vzz_1e21_V_per_m2": 4.22, "asymmetry": 0.0, "isotope": "93Nb", "quadrupole_coupling_size_MHz": 32.7, "highest_NQR_line_MHz": 5.45}, "Ga": {"Vzz_1e21_V_per_m2": -14.0, "asymmetry": 0.0, "Vzz_axis": "along c", "isotope": "69Ga", "quadrupole_coupling_size_MHz": 58.0, "highest_NQR_line_MHz": 29.0}, "N": {"Vzz_1e21_V_per_m2": -0.39, "asymmetry": 0.0, "isotope": "14N", "quadrupole_coupling_size_MHz": 0.194, "highest_NQR_line_MHz": 0.146}}}, "ground_state": {"method": "r²SCAN", "program": "dft", "energy_above_hull_meV_per_atom": 82, "magnetic_order": "none"}, "notes_on_the_results": {"notes": ["By Löwdin's projections, Ga's p orbital along the axis of Vzz holds 0.98 electrons, and the two across it 0.63 each on average. These counts move charge from anions to cations, so they compare only between sites with like neighbours, and to about 0.03 electron. In our tests such counts followed large changes of a gradient, but not always those of about 10%.", "At Nb and N, a coarser mesh of k-points may change the gradient by up to a quarter, or by 0.04 × 10²¹ V/m² where it is small."]}, "run_times": {"this_property": ["r²SCAN single point with electric field gradients (8 atoms, 4,374 k-points): 9 s on 16 vCPUs (AMD EPYC).", "r²SCAN single point with electric field gradients (8 atoms, 2,205 k-points): 14 s on 4 vCPUs (AMD EPYC).", "r²SCAN single point (8 atoms, 1,156 k-points): 16 s on 4 vCPUs (AMD EPYC).", "Together these used 4.4 vCPU-minutes."]}}